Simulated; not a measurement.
{"formula": "Sr3Pd2Sn4", "space_group": "C2/m", "property": "relaxed structure and formation energy", "method": {"name": "r²SCAN", "program": "dft", "known_error": "On alloys and other crystals with few anions or none in our tests, it missed measured formation enthalpies by 0.05 eV per atom and volumes by 1.5% on average. Its competing phases and elements may have used any of our builds. Put on one zero, their energies agreed within 0.13 meV per atom in nine of ten, but about one magnetic run in fifty ended in another state."}, "notes": ["A learned potential took the relaxation's first steps, and DFT finished it. No distortion of lower symmetry was looked for, except any that an order of spins or orbitals brings, so the crystal may be unstable against one.", "The values with spin–orbit coupling rest on a further run, with no atom moved. All the others leave it out.", "The hull is built from a list of measured and predicted phases of these elements, in the same method. Most of those were relaxed by a learned potential and then loosely by DFT, which in a few left the potential's cell as it was.", "In our tests the cohesive energies of 22 transition metals missed by 0.4 eV per atom on average, and a compound carries its elements' errors in proportion.", "The states at the Fermi level are averaged over about 0.1 eV.", "A label such as Sr1 counts that element's sites, in the structure's order.", "The formation energy is relative to fcc Sr (ferromagnetic in r²SCAN, unlike the real metal; the moments lower that metal by about 8 meV per Sr atom), fcc Pd (ferromagnetic in r²SCAN, unlike the real metal; the moments lower that metal by about 10 meV per Pd atom) and grey Sn.", "Our list of phases has no other structure of this formula, so none was compared.", "r²SCAN puts grey tin, the reference for Sn, about 0.1 eV per atom too far below white tin, the metal (against the real difference in Mehl et al., arXiv:2010.07168). So a metal's formation energy can be about 0.1 eV too high for each Sn atom, as our fit to measured intermetallics also finds, with a wide scatter. That changes its energy above the hull only where elemental Sn is a competing phase."], "values": {"formation_energy_eV_per_atom": -0.731, "energy_above_hull_meV_per_atom": 37, "cohesive_energy_eV_per_atom": 3.69, "band_gap_eV": 0.0, "states_at_fermi_level_per_eV_per_atom": 0.24, "unenhanced_sommerfeld_coefficient_mJ_per_K2_per_mol_of_atoms": 0.57, "density_g_per_cm3": 6.47, "volume_Å3_per_atom": 27.09, "magnetic_order": "none", "formation_energy_with_spin_orbit_eV_per_atom": -0.729, "band_gap_with_spin_orbit_eV": 0.0, "states_at_fermi_level_with_spin_orbit_per_eV_per_atom": 0.24, "dimensions_of_bonding": 3, "is_polar": false, "nearest_neighbours_Å": {"Pd–Sn": 2.73, "Sr–Pd": 3.16, "Sr–Sn": 3.2}, "neighbours": {"Sr1": "8 Sn (2 at 3.20, 2 at 3.46 and 4 at 3.54 Å), 4 Pd at 3.36 Å and 2 Sr at 4.04 Å", "Sr2": "4 Pd (1 at 3.16, 2 at 3.43 and 1 at 3.65 Å), 7 Sn at 3.38 to 3.53 Å and 2 Sr at 3.95 and 4.04 Å [1 more Sn at 4.16 Å]", "Pd": "3 Sn (1 at 2.73 and 2 at 2.76 Å) and 6 Sr at 3.16 to 3.65 Å", "Sn1": "2 Pd at 2.76 Å, 2 Sn at 3.04 and 3.25 Å and 6 Sr at 3.20 to 3.53 Å", "Sn2": "1 Pd at 2.73 Å, 3 Sn (2 at 3.08 and 1 at 3.25 Å) and 5 Sr (2 at 3.38, 1 at 3.46 and 2 at 3.54 Å) [1 more Sr at 4.16 Å]"}, "lowest_mixture_of_other_formulas": [{"formula": "SrPd2Sn2", "space_group": "P2_1/m", "share_of_atoms": 0.556, "formation_energy_eV_per_atom": -0.747, "structure_is_from": "OQMD"}, {"formula": "SrSn", "space_group": "Cmcm", "share_of_atoms": 0.444, "formation_energy_eV_per_atom": -0.795, "structure_is_from": "the Materials Project"}], "energy_above_that_mixture_meV_per_atom": 37}, "structure": {"cell": {"a": 11.629, "b": 4.819, "c": 9.379, "beta": 111.91}, "sites": [["Sr", "2a", 0, 0, 0], ["Sr", "4i", 0.3217, 0, 0.3696], ["Pd", "4i", 0.4043, 0, 0.7315], ["Sn", "4i", 0.0216, 0, 0.35], ["Sn", "4i", 0.2598, 0, 0.9031]], "relaxed_in": "r²SCAN", "before_relaxation": {"source": "a calculated one from the Alexandria database", "space_group": "C2/m", "cell": {"a": 11.665, "b": 4.858, "c": 9.426, "beta": 112.14}, "sites": [["Sr", "2a", 0, 0, 0], ["Sr", "4i", 0.3212, 0, 0.3688], ["Pd", "4i", 0.406, 0, 0.7321], ["Sn", "4i", 0.0213, 0, 0.3499], ["Sn", "4i", 0.2615, 0, 0.9054]]}}, "notes_on_the_results": {"notes": ["The relaxed crystal is itself among the listed phases, one from Alexandria.", "No moments survive from a start with parallel spins.", "Its electrons could fill whole bands, but these overlap the next by at least 0.89 eV."]}, "run_times": {"relaxation_and_ground_state": ["The learned potential PET-MAD, first guess at the structure, which DFT may not use (9 atoms): 10 s on 4 vCPUs (Intel Xeon).", "r²SCAN single point, 2 runs (9 atoms): 13 s (36 k-points, spin-polarised) and 14 s (144 k-points, light settings) on 4 vCPUs (AMD EPYC).", "r²SCAN single point, 2 runs (9 atoms): 8 s (144 k-points, spin-polarised, light settings) and 12 s (400 k-points) on 16 vCPUs (AMD EPYC).", "r²SCAN relaxation (9 atoms, 180 k-points, 6 steps): 13 s on 16 vCPUs (AMD EPYC).", "r²SCAN single point with band energies (9 atoms, 192 k-points, bands at 254 k-points): 17 s on 16 vCPUs (AMD EPYC).", "r²SCAN single point with density of states (9 atoms, 100 k-points, 800-point k-mesh for the density of states): 14 s on 16 vCPUs (AMD EPYC).", "r²SCAN+SOC single point with density of states (9 atoms, 100 k-points, 800-point k-mesh for the density of states): 39 s on 16 vCPUs (AMD EPYC).", "Together these used 30 vCPU-minutes."]}}